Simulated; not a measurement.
{"formula": "Ga2O3", "space_group": "Pbcn", "property": "point defect", "of": {"defect": "Ga vacancy"}, "method": {"name": "HSE06 supercell at one k-point, with the atoms held where r²SCAN left them after a search in PBEsol, and corrected for its size", "program": "VASP 6.6.1, with our DFT code for the band gap and the permittivities, and pydefect 0.10.1 for the correction", "known_error": "This sort of defect wasn't checked systematically, but donors' levels deeper than 0.1 eV were 0.3 eV from measured ones on average, and anion vacancies' 0.5 eV; it binds localised holes less deeply than our study in r²SCAN, by up to 2 eV in the widest gaps."}, "notes": ["Charges from +3 to −3 were calculated, in a supercell of 80 atoms whose images lie 10.0 Å apart. There, at one mean-value k-point, away from Γ, VASP relaxed 70 defect structures with PBEsol, and then, with r²SCAN, the best at each charge that the defect held. A relaxation stops, often at its first step in the second functional, once it is predicted to gain under 4 meV more in the first or 8 meV in the second, and that gain is counted. One that runs out of steps may have up to 50 meV left. The size correction (after Kumagai and Oba) uses a static permittivity of 13.2 to 19.3 by axis.", "VASP then ran HSE06 on six of the defect's structures and on the perfect cell, with the atoms held. Those are the states that were stable in r²SCAN or might become so, and the hybrid hasn't tested any other charge. The valence-band top is the perfect cell's highest level, moved by r²SCAN's step from its k-point to the true top, and the gap of 4.3 eV is HSE06's by our DFT code.", "At a charge of −1 or above, the vacancy's holes can bond the anions around it in many ways. So further starting structures brought those anions together, or moved one towards the empty site. The most promising new structures, if any, were also relaxed in r²SCAN, and count where it finds them clearly lower. A still lower one isn't ruled out.", "Only the nearest neighbours are listed, so longer bonds may be left out.", "The remaining notes are on the crystal's structure and ground state.", "The gap in r²SCAN is typically 20 to 30% too narrow, by our tests."], "caution": "Some of these results are doubtful; see the notes after them.", "values": {"host_band_gap_eV": 4.3, "stable_charges": [1, -1, -3], "transition_levels": [{"charges": "+1/-1", "above_valence_band_eV": 1.95, "below_conduction_band_eV": 2.34}, {"charges": "-1/-3", "above_valence_band_eV": 2.14, "below_conduction_band_eV": 2.16}]}, "structure": {"cell": {"a": 7.351, "b": 4.996, "c": 5.11}, "sites": [["Ga", "8d", 0.1138, 0.2473, 0.0286], ["O", "4c", 0, 0.9525, 0.25], ["O", "8d", 0.1538, 0.3925, 0.3971]], "relaxed_in": "r²SCAN", "starting_structure": "a calculated one from the Materials Cloud three-dimensional crystals database, as copied in the data set Massive Atomic Diversity"}, "ground_state": {"method": "r²SCAN", "program": "our DFT code", "energy_above_hull_meV_per_atom": 77, "magnetic_order": "none"}, "notes_on_the_results": {"notes": ["As the Fermi level rises through the gap, the defect's charge goes from +1 to −1, then −3. (+1/−1) lies 1.95 eV above the valence-band top and 2.34 eV below the conduction-band bottom. It takes more than one electron at once (negative U), and there the charge 0 lies 0.42 eV higher. (−1/−3) lies 2.14 eV above the valence-band top and 2.16 eV below the conduction-band bottom. It takes more than one electron at once (negative U), and there the charge −2 lies 0.19 eV higher.", "Counting from the valence-band top, the study from r²SCAN's energies, in the same gap, has (+1/−2) unsettled at 1.87 eV; (−2/−3) at 2.38 eV. That study's energy at a charge of −2 isn't plain r²SCAN's, whose self-interaction tends to spread a carrier. The trapped hole's energy is taken from its orbital, as calculated in the same structure without that carrier.", "At a charge of −3, its 6 nearest O (at first 1.93 to 2.13 Å away) move about 0.15 Å outwards. At a charge of −1, its 6 nearest O (at first 1.93 to 2.13 Å away) move by up to 0.2 Å outwards and 0.4 Å inwards, and two O have formed a bond of 1.50 Å. At a charge of +1, one O atom nearby moves 2.1 Å, into the empty site, and then has 2 O at 1.44 to 1.48 Å.", "At a charge of +1, HSE06 leaves a force of 1.3 eV/Å, net of any in the perfect cell, on an atom, so that state might gain up to some tenths of an eV by relaxing. With self-interaction taken out, the study in r²SCAN traps a hole 2.38 eV from the valence-band top, at a charge of −2. Methods can differ by half an eV or more on such a carrier, even on one structure.", "HSE06 often makes so wide a gap too narrow, by a few tenths of an eV or, in the widest, by over 2 eV, so levels may lie further from one edge or both than is given, and one just inside the true gap may be missed.", "The remaining notes are on the crystal's structure and ground state.", "The crystal lies 77 meV per atom above another structure of this formula, a measured one (COD 2004987) in space group C2/m."]}, "run_times": {"this_property": ["Our DFT code, r²SCAN single point (20 atoms, 75 k-points): 8 s on 4 vCPUs (AMD EPYC).", "Our DFT code, HSE06 single point with band energies (20 atoms, 36 k-points, bands at 4 k-points): 67 s on 16 vCPUs (AMD EPYC).", "Our DFT code, r²SCAN single point with band energies (20 atoms, 96 k-points, bands at 4 k-points): 11 s on 4 vCPUs (AMD EPYC).", "Our DFT code, r²SCAN DFPT Γ-point phonons, permittivity and Born charges with their ground state (20 atoms, 75 k-points, further k-points of its own for the field's response): 37 s on 16 vCPUs (AMD EPYC).", "pydefect, finite-size charge corrections, 91 runs: 2 to 3 s each on 4 vCPUs, summing to 3.3 min.", "Its runs, timed or not, include those on the perfect crystal, and the semilocal search for the defect's structures."]}}